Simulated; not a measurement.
{"formula": "YSc2Al", "space_group": "Immm", "property": "plasma frequency and Fermi velocity", "method": {"name": "r²SCAN", "program": "The DFT code and BoltzTraP2 26.3.1", "known_error": "In our tests on 28 metals, its plasma frequencies missed the measured ones by 13% in the median and were mostly too high, most of all in the magnets Fe and FeSn, at 1.7 and 2.6 times the measured."}, "notes": ["BoltzTraP2 interpolated the bands from 903 irreducible k-points. The sums over the Fermi surface are at 300 K, without spin–orbit coupling. The plasma frequency is Drude's, unscreened. All electrons are taken to have one mean free path λ, which isn't calculated. Correlations that make electrons heavier are left out."], "values": {"plasma_frequency_eV": 2.9, "rms_fermi_velocity_1e5_m_per_s": 2.74, "resistivity_times_mean_free_path_1e-16_ohm_m2": 17.1, "lowest_plasma_frequency_eV": 2.46, "highest_plasma_frequency_eV": 3.25, "resistivity_times_mean_free_path_along_best_axis_1e-16_ohm_m2": 13.4, "resistivity_times_mean_free_path_along_worst_axis_1e-16_ohm_m2": 22.6}, "structure": {"cell": {"a": 3.531, "b": 5.135, "c": 10.733}, "sites": [["Y", "2a", 0, 0, 0], ["Sc", "4j", 0.5, 0, 0.2817], ["Al", "2c", 0.5, 0.5, 0]], "relaxed_in": "r²SCAN", "starting_structure": "a calculated one from the Alexandria database"}, "ground_state": {"method": "r²SCAN", "program": "dft", "energy_above_hull_meV_per_atom": 47, "magnetic_order": "none"}, "notes_on_the_results": {"notes": ["The plasma frequency is 3.25 eV along b, 2.94 along a and 2.46 along c, with a root mean square of 2.90. On their own k-mesh, these sums have 1.04 states per eV and atom at the Fermi level.", "The resistivity times λ is 13.4 × 10⁻¹⁶ Ω m² along b, 17.5 along a and 22.6 along c, with a harmonic mean of 17.1."]}, "run_times": {"this_property": ["r²SCAN single point with band energies, 4 runs (4 atoms, 480 k-points): from 10 s (bands at 162 k-points) to 16 s (bands at 320 k-points) on 4 vCPUs (AMD EPYC), summing to 53 s.", "r²SCAN single point with band energies (4 atoms, 480 k-points, bands at 903 k-points): 6 s on 16 vCPUs (AMD EPYC).", "BoltzTraP2, band interpolation and Boltzmann transport, 3 runs (4 atoms): from 3 s (4 bands, 162 irreducible k-points) to 6 s (5 bands, 903 irreducible k-points) on 4 vCPUs (AMD EPYC), summing to 12 s.", "Together these used 5.9 vCPU-minutes."]}}